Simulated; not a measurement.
{"material": "Pb(111) on PtCoO₂(01−12) (delafossite structure)", "family": "metal films on ceramics with which they would react", "design": {"metal": "Pb(111)", "substrate": "PtCoO2(01-12)"}, "interface": "Pb(111) on PtCoO₂(01−12) (delafossite structure)", "metal_structure": "fcc", "model": "A clean film on a clean face, at 0 K. It is strained to a common cell with at least six of its atoms to a layer, and never to a smaller one or a multiple of that, even where the two lattices match, so it usually meets the face at many different sites. The work of adhesion is the work to part them, or twice the metal's surface energy if that is less. The contact angle follows from it by the Young–Dupré equation.", "method": "r²SCAN+rVV10 with PAW at 450 eV, in the DFT code. The learned potential PET-MAD searched for the face's reconstruction and the film's placing, and DFT relaxed the lowest that it found, with the ceramic's lower half held and the film's outer layers rigid. There is no dipole correction. Each material's crystal and surface energy, and an insulator's band edges, were calculated once beforehand, and aren't among this design's timed runs.", "check_against_measurements": {"summary": "This method failed its check. On 45 pairs that would react, changes in the work of adhesion were 1.3 J/m² from those of liquid drops, mostly read at second hand, where 0.45 was allowed and predicting none gives 0.94. Under half of the large changes had the right sign. The drops' works were divided by 0.78, for temperature. A real drop lies on the products of its reaction, while this film lies on the unreacted crystal. The angle was not scored, and the height and any barrier are unchecked.", "properties": {}}, "known_limit": "There is no Hubbard U, and no spin unless the metal is a magnet, so the oxide's metal ions at the cut face may be poorly described.", "work_of_adhesion_J_per_m2": 0.93, "work_to_part_J_per_m2": 1.3, "work_to_part_before_sides_relax_J_per_m2": 1.64, "work_to_part_by_PET_MAD_J_per_m2": 1.04, "given_back_as_sides_relax_J_per_m2": {"film": 0.17, "ceramic": 0.16}, "contact_angle_degrees": 0, "metal_surface_energy_J_per_m2": 0.47, "ceramic_surface_energy_mean_of_both_faces_J_per_m2": 1.89, "first_layer_above_highest_ceramic_atom_angstrom": 1.95, "first_layer_to_nearest_ceramic_atom": {"Pb–O": {"least_angstrom": 2.32, "mean_angstrom": 2.7, "film_atoms": 8, "film_atoms_near_the_least": 4, "near_means_within_angstrom": 0.35}, "Pb–Co": {"least_angstrom": 2.74, "mean_angstrom": 3.06, "film_atoms": 8, "film_atoms_near_the_least": 4, "near_means_within_angstrom": 0.35}, "Pb–Pt": {"least_angstrom": 2.99, "mean_angstrom": 3.07, "film_atoms": 8, "film_atoms_near_the_least": 8, "near_means_within_angstrom": 0.35}}, "in_the_top_angstrom_of_a_cell_of_the_bare_face": "1 O, 1 Co and 1 Pt", "area_angstrom2": 86.3, "film_principal_strains": [0.0119, 0.0032], "angle_as_laid_between_film_shortest_in_plane_bond_and_face_shortest_repeat_degrees": 0.0, "k_mesh": [4, 2, 1], "crystals": ["PtCoO₂ is indexed in R-3m, with a = 2.811 Å, c = 17.763 Å, as DFT relaxed it. It started from the Materials Project's entry mp-19210, which PET-MAD relaxed first."], "structure_relaxed_by_PET_MAD": {"cell_angstrom": [[0.0, 6.14, 0.0], [-14.057, 0.0, 0.0], [0.0, 0.0, 29.92]], "elements": ["O", "O", "O", "O", "O", "Co", "Co", "Co", "Co", "Co", "Pt", "Pt", "Pt", "Pt", "Pt", "O", "O", "O", "O", "O", "O", "O", "O", "O", "O", "Co", "Co", "Co", "Co", "Co", "Pt", "Pt", "Pt", "Pt", "Pt", "O", "O", "O", "O", "O", "O", "O", "O", "O", "O", "Co", "Co", "Co", "Co", "Co", "Pt", "Pt", "Pt", "Pt", "Pt", "O", "O", "O", "O", "O", "O", "O", "O", "O", "O", "Co", "Co", "Co", "Co", "Co", "Pt", "Pt", "Pt", "Pt", "Pt", "O", "O", "O", "O", "O", "Pb", "Pb", "Pb", "Pb", "Pb", "Pb", "Pb", "Pb", "Pb", "Pb", "Pb", "Pb", "Pb", "Pb", "Pb", "Pb", "Pb", "Pb", "Pb", "Pb", "Pb", "Pb", "Pb", "Pb", "Pb", "Pb", "Pb", "Pb", "Pb", "Pb", "Pb", "Pb"], "positions_angstrom": [[-11.246, 3.188, 5.5], [-8.435, 3.188, 5.5], [-5.624, 3.188, 5.5], [-2.812, 3.188, 5.5], [-0.001, 3.188, 5.5], [-9.841, 4.258, 6.016], [-7.029, 4.258, 6.016], [-4.218, 4.258, 6.016], [-1.407, 4.258, 6.016], [-12.652, 4.258, 6.016], [-11.246, 1.312, 6.072], [-8.435, 1.312, 6.072], [-5.624, 1.312, 6.072], [-2.812, 1.312, 6.072], [-0.001, 1.312, 6.072], [-11.246, 5.479, 6.495], [-8.435, 5.479, 6.495], [-5.623, 5.479, 6.495], [-2.812, 5.479, 6.495], [-0.001, 5.479, 6.495], [-9.84, 3.852, 7.828], [-7.028, 3.852, 7.828], [-4.217, 3.852, 7.828], [-1.406, 3.852, 7.828], [-12.651, 3.852, 7.828], [-11.245, 5.004, 8.325], [-8.434, 5.004, 8.325], [-5.623, 5.004, 8.325], [-2.811, 5.004, 8.325], [0.0, 5.004, 8.325], [-9.839, 1.933, 8.358], [-7.028, 1.933, 8.358], [-4.217, 1.933, 8.358], [-1.405, 1.933, 8.358], [-12.651, 1.933, 8.358], [-9.84, 0.008, 8.867], [-7.028, 0.008, 8.867], [-4.217, 0.008, 8.867], [-1.406, 0.008, 8.867], [-12.651, 0.008, 8.867], [-11.245, 4.496, 10.152], [-8.43, 4.499, 10.154], [-5.621, 4.5, 10.158], [-2.812, 4.501, 10.159], [-0.003, 4.499, 10.155], [-9.836, 5.635, 10.687], [-7.026, 5.639, 10.698], [-4.217, 5.64, 10.701], [-1.408, 5.639, 10.7], [-12.656, 5.635, 10.689], [-11.246, 2.559, 10.661], [-8.431, 2.56, 10.663], [-5.622, 2.561, 10.67], [-2.813, 2.561, 10.67], [-14.06, 2.559, 10.664], [-11.246, 0.636, 11.211], [-8.431, 0.642, 11.219], [-5.622, 0.644, 11.227], [-2.812, 0.644, 11.227], [-0.003, 0.642, 11.222], [-9.839, 5.112, 12.511], [-7.042, 5.116, 12.533], [-4.219, 5.118, 12.535], [-1.394, 5.116, 12.534], [-12.649, 5.112, 12.516], [-11.242, 0.133, 13.041], [-8.452, 0.13, 13.08], [-5.633, 0.121, 13.093], [-2.807, 0.12, 13.093], [0.014, 0.124, 13.088], [-9.837, 3.159, 13.006], [-7.038, 3.162, 13.026], [-4.221, 3.166, 13.035], [-1.401, 3.161, 13.028], [-12.655, 3.163, 13.011], [-9.856, 1.248, 13.602], [-7.046, 1.238, 13.619], [-4.221, 1.234, 13.615], [-1.396, 1.235, 13.619], [-12.635, 1.245, 13.603], [-14.932, 8.107, 15.845], [-13.205, 4.867, 15.395], [-18.348, 8.059, 15.893], [-16.668, 4.699, 15.331], [-21.776, 8.111, 15.814], [-20.044, 4.722, 15.35], [-25.396, 8.195, 15.571], [-23.551, 4.903, 15.375], [-14.842, 4.457, 18.51], [-13.056, 7.484, 18.741], [-18.357, 4.442, 18.515], [-16.593, 7.448, 18.786], [-21.873, 4.473, 18.482], [-20.14, 7.462, 18.784], [-25.381, 4.483, 18.446], [-23.663, 7.502, 18.751], [-14.871, 6.467, 21.56], [-13.114, 3.397, 21.56], [-18.386, 6.467, 21.56], [-16.628, 3.397, 21.56], [-21.9, 6.467, 21.56], [-20.143, 3.397, 21.56], [-25.414, 6.467, 21.56], [-23.657, 3.397, 21.56], [-14.871, 8.514, 24.42], [-13.114, 5.444, 24.42], [-18.386, 8.514, 24.42], [-16.628, 5.444, 24.42], [-21.9, 8.514, 24.42], [-20.143, 5.444, 24.42], [-25.414, 8.514, 24.42], [-23.657, 5.444, 24.42]]}, "structure_relaxed_by_DFT": {"cell_angstrom": [[0.0, 6.14, 0.0], [-14.057, 0.0, 0.0], [0.0, 0.0, 29.92]], "elements": ["O", "O", "O", "O", "O", "Co", "Co", "Co", "Co", "Co", "Pt", "Pt", "Pt", "Pt", "Pt", "O", "O", "O", "O", "O", "O", "O", "O", "O", "O", "Co", "Co", "Co", "Co", "Co", "Pt", "Pt", "Pt", "Pt", "Pt", "O", "O", "O", "O", "O", "O", "O", "O", "O", "O", "Co", "Co", "Co", "Co", "Co", "Pt", "Pt", "Pt", "Pt", "Pt", "O", "O", "O", "O", "O", "O", "O", "O", "O", "O", "Co", "Co", "Co", "Co", "Co", "Pt", "Pt", "Pt", "Pt", "Pt", "O", "O", "O", "O", "O", "Pb", "Pb", "Pb", "Pb", "Pb", "Pb", "Pb", "Pb", "Pb", "Pb", "Pb", "Pb", "Pb", "Pb", "Pb", "Pb", "Pb", "Pb", "Pb", "Pb", "Pb", "Pb", "Pb", "Pb", "Pb", "Pb", "Pb", "Pb", "Pb", "Pb", "Pb", "Pb"], "positions_angstrom": [[-11.246, 3.188, 5.5], [-8.435, 3.188, 5.5], [-5.624, 3.188, 5.5], [-2.812, 3.188, 5.5], [-0.001, 3.188, 5.5], [-9.841, 4.258, 6.016], [-7.029, 4.258, 6.016], [-4.218, 4.258, 6.016], [-1.407, 4.258, 6.016], [-12.652, 4.258, 6.016], [-11.246, 1.312, 6.072], [-8.435, 1.312, 6.072], [-5.624, 1.312, 6.072], [-2.812, 1.312, 6.072], [-0.001, 1.312, 6.072], [-11.246, 5.479, 6.495], [-8.435, 5.479, 6.495], [-5.623, 5.479, 6.495], [-2.812, 5.479, 6.495], [-0.001, 5.479, 6.495], [-9.84, 3.852, 7.828], [-7.028, 3.852, 7.828], [-4.217, 3.852, 7.828], [-1.406, 3.852, 7.828], [-12.651, 3.852, 7.828], [-11.245, 5.004, 8.325], [-8.434, 5.004, 8.325], [-5.623, 5.004, 8.325], [-2.811, 5.004, 8.325], [0.0, 5.004, 8.325], [-9.839, 1.933, 8.358], [-7.028, 1.933, 8.358], [-4.217, 1.933, 8.358], [-1.405, 1.933, 8.358], [-12.651, 1.933, 8.358], [-9.84, 0.008, 8.867], [-7.028, 0.008, 8.867], [-4.217, 0.008, 8.867], [-1.406, 0.008, 8.867], [-12.651, 0.008, 8.867], [-11.246, 4.5, 10.162], [-8.436, 4.501, 10.162], [-5.624, 4.5, 10.164], [-2.811, 4.5, 10.164], [0.001, 4.501, 10.162], [-9.839, 5.65, 10.697], [-7.031, 5.65, 10.702], [-4.218, 5.647, 10.704], [-1.404, 5.649, 10.703], [-12.653, 5.65, 10.698], [-11.246, 2.569, 10.678], [-8.437, 2.567, 10.674], [-5.623, 2.565, 10.674], [-2.813, 2.564, 10.675], [-14.056, 2.566, 10.673], [-11.246, 0.655, 11.215], [-8.434, 0.656, 11.217], [-5.623, 0.654, 11.218], [-2.812, 0.653, 11.219], [-0.002, 0.656, 11.216], [-9.846, 5.138, 12.504], [-7.049, 5.134, 12.514], [-4.221, 5.13, 12.518], [-1.39, 5.133, 12.516], [-12.644, 5.137, 12.505], [-11.243, 0.139, 13.08], [-8.456, 0.133, 13.108], [-5.636, 0.118, 13.106], [-2.805, 0.117, 13.104], [0.019, 0.128, 13.111], [-9.843, 3.187, 13.007], [-7.04, 3.18, 12.989], [-4.22, 3.178, 12.994], [-1.397, 3.178, 12.989], [-12.65, 3.185, 13.002], [-9.855, 1.281, 13.612], [-7.038, 1.26, 13.608], [-4.219, 1.248, 13.601], [-1.401, 1.255, 13.606], [-12.637, 1.276, 13.611], [-14.92, 8.081, 15.787], [-13.139, 4.894, 15.411], [-18.337, 8.02, 15.837], [-16.639, 4.709, 15.353], [-21.784, 8.111, 15.755], [-20.043, 4.734, 15.36], [-25.372, 8.156, 15.59], [-23.588, 4.947, 15.42], [-14.874, 4.433, 18.42], [-13.059, 7.278, 18.628], [-18.374, 4.462, 18.371], [-16.589, 7.29, 18.699], [-21.886, 4.41, 18.433], [-20.15, 7.283, 18.685], [-25.407, 4.369, 18.428], [-23.661, 7.265, 18.624], [-14.857, 6.454, 21.344], [-13.1, 3.384, 21.344], [-18.371, 6.454, 21.344], [-16.614, 3.384, 21.344], [-21.885, 6.454, 21.344], [-20.128, 3.384, 21.344], [-25.4, 6.454, 21.344], [-23.642, 3.384, 21.344], [-14.857, 8.5, 24.204], [-13.1, 5.43, 24.204], [-18.371, 8.5, 24.204], [-16.614, 5.43, 24.204], [-21.885, 8.5, 24.204], [-20.128, 5.43, 24.204], [-25.4, 8.5, 24.204], [-23.642, 5.43, 24.204]]}, "work_of_adhesion_is_capped": "The calculated work to part is larger than the metal's own work of cohesion, so the work of adhesion is the latter. The work to part is the interface's, and a margin of under about 0.1 J/m² doesn't settle which would break first.", "notes_on_the_results": {"warnings": ["By PET-MAD's energies of known phases, these two would react, by 0.12 eV an atom. This is their contact before any new phase has grown."]}, "run_times": ["search of a film's placings with PET-MAD (112 atoms): 77 s on 16 vCPUs (AMD EPYC).", "r²SCAN+rVV10 relaxation of a slab, 5 runs (32 to 112 atoms): 56 to 343 s each on 16 vCPUs (AMD EPYC, Intel Xeon)."]}